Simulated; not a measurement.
{"formula": "CaPdZn2Si", "space_group": "Imm2", "property": "optical response and colour of a metal", "method": {"name": "r²SCAN", "program": "dft", "known_error": "In our tests on 21 metals, its reflectance near 633 nm missed the measured one by 4 percentage points in the median, but by 19 to 28 in copper, TiN and AuAl₂, and in an earlier test by 38 in VN."}, "notes": ["The spectrum is that of independent particles, without local fields or spin–orbit coupling. The free electrons' damping isn't calculated, but taken as 0.1 eV. The transitions between bands are smeared by 0.1 eV, and their lifetimes, which would smooth peaks and dips, are left out.", "A reflectance is a flat surface's at normal incidence, and the colour is that of its mirror reflection in daylight. They and ε are means over polarisations. The film is free-standing and has that mean ε, and the sunlight is AM1.5G. The sphere is far smaller than the wavelength, and a value for a range is a mean over photon energy.", "The lowest plasmon is taken as the first energy at which ε₁ rises through zero with an ε₂ under 2, or under 5 if that zero is sharp. The strongest peak of energy loss can lie far higher. Over 8 eV ε₁ often grazes zero, so the plasmon can be many eV wide, and another zero could have counted. Its energy hasn't been tested against measurement."], "structure": {"cell": {"a": 4.16, "b": 4.18, "c": 10.331}, "sites": [["Ca", "2a", 0, 0, 0], ["Pd", "2b", 0, 0.5, 0.2627], ["Zn", "2a", 0, 0, 0.6149], ["Zn", "2b", 0, 0.5, 0.753], ["Si", "2a", 0, 0, 0.38]], "relaxed_in": "r²SCAN", "starting_structure": "a calculated one from the Alexandria database"}, "values": {"unscreened_plasma_energy_of_free_electrons_eV": 5.71, "least_unscreened_plasma_energy_over_polarisations_eV": 5.13, "polarisation_of_plasmon_and_onset": "along c", "lowest_plasmon_eV": 13.57, "interband_onset_eV": null, "reflectance_percent": {"450 nm": 54, "550 nm": 60, "633 nm": 65, "650 nm": 65}, "permittivity_at_633_nm": {"ε1": -10, "ε2": 14}, "interband_ε2": {"0.5 eV": 49, "0.75 eV": 25, "1 eV": 25, "1.25 eV": 20, "1.5 eV": 19, "2 eV": 12, "3 eV": 6.8, "5 eV": 6.7}, "plasmonic_quality_−ε1/ε2_at_633_nm": 0.73, "colour_CIELAB": {"L*": 82, "a*": 0, "b*": 6, "C*": 6}, "sunlight_absorbed_by_an_opaque_piece_percent": 34, "daylight_through_a_10_nm_film_percent": 35, "width_of_hyperbolic_range_eV": 0.0, "absorption_of_a_small_sphere_in_water_um2_per_um3": {"400 to 700 nm": 28, "700 to 1350 nm": 5.4}, "mean_interband_ε2_from_800_to_2500_nm": 25}, "ground_state": {"method": "r²SCAN", "program": "dft", "energy_above_hull_meV_per_atom": 60, "magnetic_order": "none"}, "notes_on_the_results": {"notes": ["The free electrons' plasma energy is 5.71 eV (5.1 along a, 5.9 along b and 6.0 along c). The plasmon is given for light polarised along c, where the crystal conducts best. That polarisation's ε₁ first rises through zero at 3.27 eV, but with an ε₂ of 5.2 that is too damped to count as a plasmon. The lowest zero that is sharp, or has little loss, is the plasmon at 13.57 eV.", "For light polarised along c, the ε₂ of the transitions between bands is already over 1 at 0.3 eV, the lowest energy that is looked at, so no onset is given. A clear window, in which it stays under 1 just above the plasmon, is looked for only where the plasmon lies under 5 eV.", "At 633 nm, by axis, ε is −6.0 + 11i along a, −13 + 16i along b and −11 + 14i along c. Depending on the polarisation, it reflects 58% along a, 70% along b and 67% along c, a contrast of 12 points.", "The absorption of a small sphere of it in water has no strong, clear peak between 0.5 and 5 eV, but rises to 72 μm² per μm³ by 5 eV. The sphere's plasmon needs ε₁ near −3.5 and a small ε₂.", "From 3.28 eV to 4.78 eV, ε₁ is negative for one polarisation and positive for another. But to count as hyperbolic it has to be larger in size than ε₂ in both, and no such range is 0.05 eV wide. Within that stretch it comes nearest at 3.98 eV, where ε is −1.3 + 6.1i along a, 0.59 + 5.6i along b and 1.4 + 6.7i along c."]}, "run_times": {"this_property": ["r²SCAN single point with independent-particle optics (5 atoms, 864 k-points, 67 bands, k·p interpolation between the k-points): 54 s on 4 vCPUs (AMD EPYC)."]}}